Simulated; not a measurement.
{"formula": "TaTe2", "space_group": "R3m", "property": "a calculation that gave no result", "of": {"calculation": "a fit to the energies of spin orders", "settings": {"transition": "Néel"}}, "method": {"name": "a fit to the energies of spin orders, for the crystal as relaxed in r²SCAN+rVV10", "program": "The DFT code for the ground state"}, "notes": ["The remaining notes are on the crystal's structure and ground state.", "r²SCAN+rVV10 can choose the wrong magnetic order, or give one to a crystal that really has none."], "caution": "The crystal's structure or ground state is in some doubt; see the notes after the results.", "structure": {"cell": {"a": 3.687, "c": 21.076}, "sites": [["Ta", "3a", 0, 0, 0], ["Te", "3a", 0, 0, 0.2473], ["Te", "3a", 0, 0, 0.4197]], "relaxed_in": "r²SCAN+rVV10", "starting_structure": "a calculated one from the Alexandria database"}, "ground_state": {"method": "r²SCAN+rVV10", "program": "dft", "energy_above_hull_meV_per_atom": 21, "magnetic_order": "antiferromagnetic"}, "notes_on_the_results": {"notes": ["Like atoms have unlike moments in this crystal, so its orders don't differ by their spins' directions alone.", "The remaining notes are on the crystal's structure and ground state.", "The crystal lies 21 meV per atom above another structure of this formula, one from the Materials Project in space group C2/m.", "In its magnetic order, a distortion strains the crystal by up to 0.3% and shifts atoms by up to 0.01 Å, which is averaged out in the structure that is given.", "Calculated moments can open a gap as narrow as this crystal's in one that is really a metal, as r²SCAN's do in TaSe₂, though a real gap may also be wider.", "The moments vanish in a run with spin–orbit coupling, so the magnetic order that is given may exist only without it."]}}